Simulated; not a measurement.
{"formula": "NiPd5Zn4", "space_group": "P4/mmm", "property": "relaxed structure and formation energy", "method": {"name": "r²SCAN", "program": "dft", "known_error": "On magnetic metals in our tests, it missed measured formation enthalpies by 0.08 eV per atom and volumes by 2% on average. Its competing phases and elements may have used any of our builds. Put on one zero, their energies agreed within 0.13 meV per atom in nine of ten, but about one magnetic run in fifty ended in another state."}, "notes": ["A learned potential took the relaxation's first steps, and DFT finished it. No distortion of lower symmetry was looked for, except any that an order of spins or orbitals brings, so the crystal may be unstable against one.", "The hull is built from a list of measured and predicted phases of these elements, in the same method. Most of those were relaxed by a learned potential and then loosely by DFT, which in a few left the potential's cell as it was.", "In our tests the cohesive energies of 22 transition metals missed by 0.4 eV per atom on average, and a compound carries its elements' errors in proportion.", "The states at the Fermi level are averaged over about 0.1 eV.", "A label such as Pd1 counts that element's sites, in the structure's order.", "The formation energy is relative to ferromagnetic fcc Ni, fcc Pd (ferromagnetic in r²SCAN, unlike the real metal; the moments lower that metal by about 10 meV per Pd atom) and hcp Zn.", "Our list of phases has no other structure of this formula, so none was compared.", "r²SCAN can give a metal moments that are too large, or that the real one lacks, and can choose the wrong order."], "values": {"formation_energy_eV_per_atom": -0.466, "energy_above_hull_meV_per_atom": 36, "cohesive_energy_eV_per_atom": 3.57, "band_gap_eV": 0.0, "states_at_fermi_level_per_eV_per_atom": 0.37, "unenhanced_sommerfeld_coefficient_mJ_per_K2_per_mol_of_atoms": 0.87, "density_g_per_cm3": 10.31, "volume_Å3_per_atom": 13.72, "magnetic_order": "antiferromagnetic", "kind_of_order_is_decided_in_this_method": true, "net_moment_μB_per_formula_unit": 0.0, "dimensions_of_bonding": 3, "is_polar": false, "nearest_neighbours_Å": {"Ni–Pd": 2.58, "Pd–Zn": 2.6}, "neighbours": {"Ni": "8 Pd at 2.58 Å and 4 Ni at 2.91 Å", "Pd1": "8 Zn at 2.64 Å and 4 Pd at 2.91 Å", "Pd2": "4 Ni at 2.58 Å, 4 Zn at 2.60 Å and 4 Pd at 2.91 Å", "Pd3": "8 Zn (4 at 2.63 and 4 at 2.64 Å) and 4 Pd at 2.91 Å", "Zn1": "8 Pd (4 at 2.60 and 4 at 2.64 Å) and 4 Zn at 2.91 Å", "Zn2": "8 Pd (4 at 2.63 and 4 at 2.64 Å) and 4 Zn at 2.91 Å"}, "shortest_distances_of_other_pairs_Å": {"Ni–Zn": 3.16}, "lowest_mixture_of_other_formulas": [{"formula": "PdZn", "space_group": "P4/mmm", "share_of_atoms": 0.5, "formation_energy_eV_per_atom": -0.596, "structure_is_from": "the Materials Project"}, {"formula": "Pd5Zn3", "space_group": "Pbam", "share_of_atoms": 0.4, "formation_energy_eV_per_atom": -0.512, "structure_is_by_analogy": true}, {"formula": "Ni", "share_of_atoms": 0.1}], "energy_above_that_mixture_meV_per_atom": 36}, "structure": {"cell": {"a": 2.907, "c": 16.237}, "sites": [["Ni", "1a", 0, 0, 0], ["Pd", "1d", 0.5, 0.5, 0.5], ["Pd", "2h", 0.5, 0.5, 0.0963], ["Pd", "2h", 0.5, 0.5, 0.2966], ["Zn", "2g", 0, 0, 0.1944], ["Zn", "2g", 0, 0, 0.3981]], "relaxed_in": "r²SCAN", "before_relaxation": {"source": "a calculated one from the Alexandria database", "space_group": "P4/mmm", "cell": {"a": 2.911, "c": 16.852}, "sites": [["Ni", "1a", 0, 0, 0], ["Pd", "1d", 0.5, 0.5, 0.5], ["Pd", "2h", 0.5, 0.5, 0.0973], ["Pd", "2h", 0.5, 0.5, 0.2971], ["Zn", "2g", 0, 0, 0.1948], ["Zn", "2g", 0, 0, 0.3984]]}}, "run_times": {"relaxation_and_ground_state": ["The learned potential PET-OMat, first guess at the structure, which DFT may not use (10 atoms): 9 s on 4 vCPUs (AMD EPYC).", "r²SCAN single point (10 atoms, 64 k-points, spin-polarised): 17 s on 4 vCPUs (AMD EPYC).", "r²SCAN single point, 4 runs (spin-polarised, light settings): from 20 s (20 atoms, 196 k-points) to 1.9 min (40 atoms, 128 k-points) on 16 vCPUs (AMD EPYC), summing to 4.4 min.", "r²SCAN relaxation, 3 runs (spin-polarised): from 28 s (10 atoms, 324 k-points, 9 steps) to 2.8 min (40 atoms, 200 k-points, 5 steps) on 16 vCPUs (AMD EPYC), summing to 4.4 min.", "r²SCAN single point, 4 runs (10 atoms, light settings): from 11 s (392 k-points) to 22 s (400 k-points, spin-polarised) on 4 vCPUs (AMD EPYC), summing to 73 s.", "r²SCAN single point, 8 runs (spin-polarised): from 12 s (10 atoms, 676 k-points) to 1.9 min (40 atoms, 128 k-points, light settings) on 16 vCPUs (AMD EPYC), summing to 5.4 min.", "r²SCAN single point with band energies (20 atoms, 400 k-points, bands at 128 k-points, spin-polarised): 56 s on 16 vCPUs (AMD EPYC).", "Together these used 4.1 vCPU-hours."]}}